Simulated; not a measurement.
{"formula": "C22H36CoN6O12", "space_group": "P-1", "property": "relaxed structure and formation energy", "method": {"name": "r²SCAN+rVV10", "program": "dft", "known_error": "On molecular and organic crystals with hydrogen in our tests, none with a Hubbard U, it put 14 formation energies 0.1 eV per atom below their measured enthalpies, and made volumes 5% too small, on average. Its competing phases and elements may have used any of our builds. Put on one zero, their energies agreed within 0.13 meV per atom in nine of ten, but about one magnetic run in fifty ended in another state."}, "notes": ["The hull is built from a list of measured and predicted phases of these elements, in the same method. Most of those were relaxed by a learned potential and then loosely by DFT, which in a few left the potential's cell as it was.", "In our tests the cohesive energies of 22 transition metals missed by 0.4 eV per atom on average, and a compound carries its elements' errors in proportion.", "The formation energy leaves out zero-point energy, which matters with so much hydrogen, and in our tests those of compounds rich in N–H bonds lay 0.06 to 0.19 eV per atom below their measured enthalpies.", "The cohesive energy is relative to free atoms, and not to free molecules.", "An organic compound can lie far above the hull and still keep, since its bonds change only over high barriers.", "The groups are judged by their atoms' distances, and leave out bonds to metals.", "A label such as N1 counts that element's sites, in the structure's order.", "The formation energy is relative to N₂ molecules, H₂ molecules, ferromagnetic fcc Co (lower in r²SCAN+rVV10 than its usual form), graphite and O₂ molecules.", "Our list of phases has no other structure of this formula, so none was compared.", "Without a U, the gap in r²SCAN+rVV10 of a compound with moments on an open d shell can be several times too narrow.", "r²SCAN+rVV10 can choose the wrong magnetic order, or give one to a crystal that really has none."], "caution": "Some of these results are doubtful; see the notes after them.", "structure": {"cell": {"a": 7.074, "b": 9.198, "c": 10.976, "alpha": 75.36, "beta": 84.54, "gamma": 68.43}, "sites": [["N", "2i", 0.1409, 0.7531, 0.0466], ["N", "2i", 0.3094, 0.493, 0.1051], ["N", "2i", 0.3815, 0.0171, 0.6297], ["H", "2i", 0.0097, 0.6431, 0.3414], ["H", "2i", 0.0736, 0.5986, 0.7761], ["H", "2i", 0.0641, 0.0929, 0.6303], ["H", "2i", 0.101, 0.5648, 0.5645], ["H", "2i", 0.198, 0.7174, 0.4947], ["H", "2i", 0.18, 0.1067, 0.4783], ["H", "2i", 0.1934, 0.9156, 0.5773], ["H", "2i", 0.2051, 0.4549, 0.3661], ["H", "2i", 0.2565, 0.7789, 0.2558], ["H", "2i", 0.3105, 0.1019, 0.9383], ["H", "2i", 0.3239, 0.2415, 0.6705], ["H", "2i", 0.3609, 0.515, 0.5296], ["H", "2i", 0.3926, 0.9134, 0.9551], ["H", "2i", 0.4032, 0.3842, 0.1622], ["H", "2i", 0.3798, 0.115, 0.2509], ["H", "2i", 0.4265, 0.2224, 0.5176], ["H", "2i", 0.4578, 0.5899, 0.2819], ["H", "2i", 0.4172, 0.8758, 0.3469], ["Co", "1a", 0, 0, 0], ["C", "2i", 0.0143, 0.7877, 0.8409], ["C", "2i", 0.1299, 0.6828, 0.9527], ["C", "2i", 0.1704, 0.5812, 0.366], ["C", "2i", 0.1936, 0.0345, 0.575], ["C", "2i", 0.2097, 0.5954, 0.4955], ["C", "2i", 0.2348, 0.5188, 0.9884], ["C", "2i", 0.251, 0.6352, 0.1378], ["C", "2i", 0.2641, 0.3893, 0.924], ["C", "2i", 0.2952, 0.651, 0.2618], ["C", "2i", 0.4302, 0.1601, 0.6168], ["C", "2i", 0.4875, 0.8804, 0.7081], ["O", "2i", 0.0077, 0.2751, 0.248], ["O", "2i", 0.0632, 0.0656, 0.165], ["O", "2i", 0.1832, 0.4306, 0.8165], ["O", "2i", 0.2774, 0.0115, 0.9242], ["O", "2i", 0.3638, 0.2473, 0.9803], ["O", "2i", 0.446, 0.7561, 0.7327]], "relaxed_in": "r²SCAN+rVV10", "before_relaxation": {"source": "a measured one from the Crystallography Open Database", "space_group": "P-1", "cell": {"a": 7.332, "b": 9.33, "c": 11.226, "alpha": 76.93, "beta": 87.56, "gamma": 68.86}, "sites": [["N", "2i", 0.1372, 0.7538, 0.0508], ["N", "2i", 0.3031, 0.4985, 0.1076], ["N", "2i", 0.3783, 0.0102, 0.6367], ["H", "2i", 0.0458, 0.6168, 0.3449], ["H", "2i", 0.0618, 0.6289, 0.7735], ["H", "2i", 0.0908, 0.0667, 0.6204], ["H", "2i", 0.1301, 0.5656, 0.5467], ["H", "2i", 0.1876, 0.711, 0.4853], ["H", "2i", 0.1923, 0.0719, 0.4945], ["H", "2i", 0.2113, 0.9093, 0.581], ["H", "2i", 0.2339, 0.4636, 0.3688], ["H", "2i", 0.2434, 0.7655, 0.2652], ["H", "2i", 0.2906, 0.0883, 0.9474], ["H", "2i", 0.3038, 0.2267, 0.6625], ["H", "2i", 0.3492, 0.5418, 0.5192], ["H", "2i", 0.3691, 0.9302, 0.9597], ["H", "2i", 0.3735, 0.4089, 0.1524], ["H", "2i", 0.4033, 0.1196, 0.249], ["H", "2i", 0.4183, 0.2027, 0.543], ["H", "2i", 0.4254, 0.6081, 0.2822], ["H", "2i", 0.4694, 0.8653, 0.329], ["Co", "1a", 0, 0, 0], ["C", "2i", 0.0195, 0.7858, 0.8436], ["C", "2i", 0.1307, 0.6832, 0.9565], ["C", "2i", 0.1851, 0.576, 0.3653], ["C", "2i", 0.2035, 0.0149, 0.5782], ["C", "2i", 0.2158, 0.6009, 0.4906], ["C", "2i", 0.2326, 0.5238, 0.9905], ["C", "2i", 0.2426, 0.6391, 0.1406], ["C", "2i", 0.2665, 0.3946, 0.9262], ["C", "2i", 0.2851, 0.6544, 0.2649], ["C", "2i", 0.4104, 0.1557, 0.6276], ["C", "2i", 0.4896, 0.8783, 0.7108], ["O", "2i", 0.0005, 0.2759, 0.2442], ["O", "2i", 0.0554, 0.0695, 0.1622], ["O", "2i", 0.1877, 0.4368, 0.8176], ["O", "2i", 0.27, 0.0102, 0.9357], ["O", "2i", 0.363, 0.2573, 0.9793], ["O", "2i", 0.4615, 0.7529, 0.7304]]}}, "values": {"formation_energy_eV_per_atom": -0.469, "energy_above_hull_meV_per_atom": 123, "cohesive_energy_eV_per_atom": 4.65, "band_gap_eV": 1.95, "gap_is_direct": true, "least_direct_gap_eV": 1.95, "density_g_per_cm3": 1.64, "volume_Å3_per_atom": 8.35, "magnetic_order": "ferromagnetic", "kind_of_order_is_decided_in_this_method": false, "net_moment_μB_per_formula_unit": 3.0, "covalent_groups_of_non_metals_per_formula_unit": {"C8H9N2O4": 2, "C3H7NO": 2, "H2O": 2}, "dimensions_of_bonding": 0, "is_polar": false, "nearest_neighbours_Å": {"H–O": 0.97, "N–H": 1.05, "H–C": 1.09, "C–O": 1.24, "N–C": 1.33, "N–Co": 2.06}, "neighbours": {"N1": "2 C at 1.33 and 1.37 Å (106° apart) and 1 Co at 2.06 Å", "N2": "1 H at 1.05 Å and 2 C at 1.35 and 1.36 Å (C–N–C 109°)", "N3": "3 C (1 at 1.33 and 2 at 1.45 Å)", "H1, H3, H4, H5, H6, H7, H8, H9, H11, H12, H15, H16, H17 and H18": "1 C at 1.09 to 1.10 Å", "H2": "1 O at 1.06 Å, facing 1 O at 1.42 Å (O–H···O 176°)", "H10": "1 O at 0.99 Å, facing 1 O at 1.69 Å (O–H···O 173°)", "H13": "1 O at 0.97 Å, facing 1 O at 1.87 Å (O–H···O 169°)", "H14": "1 N at 1.05 Å, facing 1 O at 1.61 Å (N–H···O 167°)", "Co": "2 N at 2.06 Å and 4 O (2 at 2.09 and 2 at 2.18 Å) [CoN₂O₄ octahedron, angles 78 to 102°]", "C1 and C8": "2 O at 1.24 to 1.30 Å (122 to 125° apart) and 1 C at 1.46 to 1.48 Å", "C2 and C6": "1 N at 1.36 to 1.37 Å and 2 C at 1.38 to 1.48 Å", "C3 and C9": "2 H at 1.09 to 1.10 Å (106 to 108° apart) and 2 C at 1.48 to 1.53 Å (C–C–C 111 to 113°)", "C4 and C10": "3 H at 1.09 Å and 1 N at 1.45 Å", "C5": "3 H at 1.09 Å and 1 C at 1.52 Å", "C7": "2 N at 1.33 and 1.35 Å and 1 C at 1.48 Å", "C11": "1 H at 1.10 Å, 1 O at 1.24 Å and 1 N at 1.33 Å (O–C–N 124°)", "O1": "1 H at 1.06 Å and 1 C at 1.30 Å", "O2": "1 C at 1.24 Å and 1 Co at 2.18 Å (C–O–Co 113°)", "O3, O5 and O6": "1 C at 1.24 to 1.27 Å", "O4": "2 H at 0.97 and 0.99 Å (107° apart) and 1 Co at 2.09 Å"}, "lowest_mixture_of_other_formulas": [{"formula": "(NH4)2CO3·H2O", "space_group": "Pnma", "share_of_atoms": 0.331, "formation_energy_eV_per_atom": -0.855, "structure_is_from": "OQMD"}, {"formula": "NH3·H2O", "space_group": "Pbca", "share_of_atoms": 0.273, "formation_energy_eV_per_atom": -0.675}, {"formula": "C", "share_of_atoms": 0.266}, {"formula": "H2O", "space_group": "R-3", "share_of_atoms": 0.117, "formation_energy_eV_per_atom": -1.067, "structure_is_from": "the Materials Project"}, {"formula": "Co", "share_of_atoms": 0.013}], "energy_above_that_mixture_meV_per_atom": 123}, "measured": ["The calculation began from the structure of COD 2227721 (Li et al., Acta Crystallographica E, 2010, doi:10.1107/S1600536810042054)."], "notes_on_the_results": {"notes": ["DFT reaches this structure both by itself and after a learned potential has taken the relaxation's first steps. No distortion of lower symmetry was looked for, except any that an order of spins or orbitals brings, so the crystal may be unstable against one.", "Its volume ends 8% smaller than in the measured structure from which it began. The calculation leaves out thermal and zero-point expansion.", "The strongest bonds, judged by their lengths, form separate CoC₁₆O₁₀N₄H₂₂ and C₃H₇ON groups, and the shortest contact between those is H–O at 1.61 Å. Between atoms other than H it is N–O at 2.65 Å.", "The magnetic order is undecided, since the lowest states are too close to rank with confidence. The spins lie 7.1 Å or more apart and hardly couple, so they would be paramagnetic at all but the lowest temperatures.", "The band gap is direct, at the zone-boundary point k = (0, 0.5, 0). Both edges of the gap belong to the minority spin. Here k is in the reciprocal axes of the conventional cell."]}, "run_times": {"relaxation_and_ground_state": ["The learned potential PET-OMat, first guess at the structure, which DFT may not use (77 atoms): 44 s on 4 vCPUs (AMD EPYC).", "r²SCAN+rVV10 single point, 20 runs: from 7 s (77 atoms, 12 k-points, light settings) to 2.9 min (77 atoms, 72 k-points, spin-polarised) on 16 vCPUs, summing to 12 min.", "r²SCAN+rVV10 relaxation, 8 runs (spin-polarised): from 44 s (77 atoms, 18 k-points, 2 steps) to 2.8 min (77 atoms, 72 k-points, 2 steps) on 16 vCPUs, summing to 14 min.", "r²SCAN+rVV10 single point with band energies, 2 runs (77 atoms, 72 k-points, spin-polarised): 78 s (bands at 15 k-points) and 4.3 min (bands at 78 k-points) on 16 vCPUs (Intel Xeon).", "Together these used 8.5 vCPU-hours."]}}